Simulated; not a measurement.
{"formula": "Mg2Sn", "space_group": "Fm-3m", "property": "the elastic constants, and the bulk, shear and Young's moduli, in a hybrid", "method": {"name": "small strains in a hybrid, starting from the crystal as relaxed in r²SCANh", "program": "dft", "run_in": "r²SCANh", "as_run": ["The DFT code strained the relaxed crystal in r²SCANh. Its stresses aren't corrected for its coarse k-mesh, since r²SCAN's gap is so narrow that a strain may close it."], "in_general": "The crystal is strained slightly along each independent direction, in the hybrid that relaxed it and its own magnetic order. Each cell's atoms are relaxed on a coarse k-mesh, and r²SCAN's change of stress on a fine one corrects for that, except in a magnetic or correlated insulator, or where a strain nearly closes r²SCAN's gap. The moduli are Hill's means at 0 K. The DFT code relaxes the crystal and each strained cell's atoms, and gives the stresses. Our own scripts combine them and fit the constants."}, "caution": "Some of these results are doubtful; see the notes after them.", "values": {"bulk_modulus_in_GPa": 48, "shear_modulus_in_GPa": 37, "Young's_modulus_in_GPa": 88}, "structure": {"cell": {"a": 6.746}, "sites": [["Mg", "8c", 0.25, 0.25, 0.25], ["Sn", "4a", 0, 0, 0]], "relaxed_in": "r²SCANh", "starting_structure": "a measured one from the Crystallography Open Database"}, "notes_on_the_results": {"notes": ["The DFT code strained the relaxed crystal in r²SCANh. Its stresses aren't corrected for its coarse k-mesh, since r²SCAN's gap is so narrow that a strain may close it.", "Elastic constants in GPa (atoms relaxed under strains of about 1%): C₁₁ = 91.2, C₁₂ = 26.0, C₄₄ = 40.2.", "A polycrystal, by Hill's mean: bulk modulus 47.7 GPa, shear modulus 37.0 GPa, Young's modulus 88.2 GPa, Poisson's ratio 0.19."]}, "run_times": {"this_calculation": ["r²SCANh relaxation in a fixed cell for the elastic constants, 3 runs (3 atoms, 5×5×5 k-mesh): from 9 s (1 step) to 30 s (4 steps) on 16 vCPUs (AMD EPYC), summing to 58 s."]}}